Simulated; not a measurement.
{"formula": "CaZn2N2", "space_group": "P-3m1", "property": "Seebeck coefficient against doping and temperature", "of": {"carriers": "electrons"}, "method": {"name": "Boltzmann equation at a constant relaxation time, on HSE06's bands with spin–orbit coupling, as our own script fitted them to its levels and r²SCAN's", "program": "The DFT code and BoltzTraP2 26.3.1", "known_error": "In our only tests with gaps over 1 eV in r²SCAN, on three oxides and TiCoSb, whose gaps reach 2.2 eV, it fell short of all 14 measured coefficients, typically by a third."}, "notes": ["BoltzTraP2 interpolated the bands from 154 k-points that symmetry leaves distinct, and misses further points near the edges by about 3 meV.", "Each mass is that of one parabolic band with as many electrons and the same conductivity or Seebeck coefficient.", "The values without an axis are for grains of all orientations side by side.", "While one sign of carrier conducts, the coefficient depends on how the relaxation time changes with energy, and not on its length. The second set of values has scattering in proportion to the density of states, which in doped crystals missed measurements by more, nearly always falling short, and sometimes had the wrong sign.", "The highest power factor is sought among the dopings of 10¹⁷ to 10²¹ per cm³ that give the coefficient the carriers' own sign, and leave the Fermi level within 0.5 eV of the gap.", "Doping only moves the Fermi level in the static crystal's bands, which is crude at 10²¹ per cm³. Phonon drag and polarons are left out, and whether the crystal can be so doped or so heated isn't calculated.", "The remaining notes are on the crystal's structure and ground state.", "The gap in r²SCAN is typically 20 to 30% too narrow, by our tests."], "caution": "Some of these results are doubtful; see the notes after them.", "values": {"net_doping_per_cm3": [1e+18, 1e+19, 1e+20, 1e+21], "seebeck_coefficient_microvolt_per_K": {"300 K": [-278, -110, -30, null], "600 K": [-370, -184, -59, null], "900 K": [-426, -235, -87, null]}, "seebeck_coefficient_with_scattering_by_density_of_states_microvolt_per_K": {"300 K": [-228, -73, -11, null], "600 K": [-315, -134, -24, null], "900 K": [-367, -178, -40, null]}, "seebeck_coefficient_by_axis_microvolt_per_K": {"a": {"300 K": [-278, -110, -29, null], "600 K": [-369, -183, -58, null], "900 K": [-425, -234, -86, null]}, "c": {"300 K": [-279, -111, -30, null], "600 K": [-371, -185, -60, null], "900 K": [-427, -236, -88, null]}}, "conductivity_over_relaxation_time_1e18_per_ohm_m_s": {"300 K": [0.15, 1.4, 11, null], "600 K": [0.14, 1.3, 11, null], "900 K": [0.13, 1.2, 10, null]}, "conductivity_over_relaxation_time_by_axis_1e18_per_ohm_m_s": {"a": {"300 K": [0.14, 1.3, 10, null], "600 K": [0.13, 1.3, 10, null], "900 K": [0.12, 1.2, 9.8, null]}, "c": {"300 K": [0.15, 1.5, 12, null], "600 K": [0.14, 1.4, 11, null], "900 K": [0.13, 1.3, 11, null]}}, "fermi_level_above_the_conduction_band_bottom_eV": {"300 K": [-0.01, 0.08, 0.36, null], "600 K": [-0.09, 0.05, 0.35, null], "900 K": [-0.19, 0.01, 0.33, null]}, "conductivity_mass_in_electron_masses": {"300 K": [0.19, 0.2, 0.26, null], "600 K": [0.21, 0.22, 0.27, null], "900 K": [0.22, 0.23, 0.27, null]}, "seebeck_mass_in_electron_masses": {"300 K": [0.18, 0.19, 0.21, null], "600 K": [0.19, 0.19, 0.22, null], "900 K": [0.2, 0.2, 0.22, null]}, "highest_power_factor_over_relaxation_time_1e10_W_per_m_K2_s": {"300 K": 1.7, "600 K": 4.7, "900 K": 8.5}, "doping_at_that_power_factor_per_cm3": {"300 K": 7e+18, "600 K": 2e+19, "900 K": 4e+19}, "seebeck_coefficient_at_that_power_factor_microvolt_per_K": {"300 K": -131, "600 K": -136, "900 K": -136}, "gap_of_these_bands_eV": 1.89}, "structure": {"cell": {"a": 3.44, "c": 5.977}, "sites": [["Ca", "1a", 0, 0, 0], ["Zn", "2d", "1/3", "2/3", 0.3617], ["N", "2d", "1/3", "2/3", 0.7387]], "relaxed_in": "r²SCAN", "starting_structure": "a calculated one from the Materials Project"}, "ground_state": {"method": "r²SCAN", "program": "dft", "energy_above_hull_meV_per_atom": 0, "magnetic_order": "none"}, "notes_on_the_results": {"notes": ["The bands are r²SCAN's, corrected by a fit to HSE06's own levels at 71 k-points. Near the edges the fit misses a point that is left out of it by about 3 meV, on average.", "The bands have a gap of 1.89 eV, against a gap of 1.12 eV in r²SCAN with spin–orbit coupling.", "Within 0.3 eV of their bottom, the conduction bands have minima at Γ (one valley).", "A null Seebeck coefficient at one doping is where the Fermi level would lie over 0.5 eV beyond the gap, which wasn't calculated."]}, "run_times": {"this_property": ["r²SCAN+SOC single point with band energies, 4 runs (5 atoms, 196 k-points): from 9 s (bands at 19 k-points) to 14 s (bands at 94 k-points) on 4 vCPUs (AMD EPYC), summing to 45 s.", "Gaussian-process model of a hybrid's correction to the bands, 3 runs: 1 s each on 4 vCPUs, summing to 3 s.", "HSE06+SOC single point with band energies, 2 runs (5 atoms, 144 k-points, light settings): 29 s (bands at 27 k-points) and 37 s (bands at 20 k-points) on 16 vCPUs (AMD EPYC).", "BoltzTraP2, band interpolation and Boltzmann transport (5 atoms, 6 bands, 154 irreducible k-points): 8 s on 4 vCPUs (Intel Xeon).", "BoltzTraP2, band interpolation and search for valleys (5 atoms, 6 bands, 154 irreducible k-points): 5 s on 4 vCPUs (Intel Xeon).", "Together these used 22 vCPU-minutes."]}}